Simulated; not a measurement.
{"formula": "FeTaO4", "space_group": "Pnc2", "property": "relaxed structure and formation energy", "method": {"name": "r²SCAN+U (U = 2.5 eV on Fe)", "program": "dft", "known_error": "On oxides and halides with a U in our tests, it missed measured formation enthalpies by 0.03 eV per atom and volumes by 1% on average. Its competing phases and elements may have used any of our builds. Put on one zero, their energies agreed within 0.13 meV per atom in nine of ten, but about one magnetic run in fifty ended in another state."}, "notes": ["A learned potential took the relaxation's first steps, and DFT finished it. No distortion of lower symmetry was looked for, except any that an order of spins or orbitals brings, so the crystal may be unstable against one.", "The values with spin–orbit coupling rest on a further run, with no atom moved and the spins started along c. All the others leave it out.", "The hull is built from a list of measured and predicted phases of these elements, in the same method. Most of those were relaxed by a learned potential and then loosely by DFT, which in a few left the potential's cell as it was.", "The energies of the metals with a U, and of O₂, F₂ and Cl₂, each have a shift that is fitted to measured formation enthalpies.", "A label such as O1 counts that element's sites, in the structure's order.", "The formation energy is relative to Fe's fitted energy, bcc Ta and O₂'s fitted energy.", "In our tests on oxides, the gap in r²SCAN with a U missed measured ones by 0.5 eV on average, and was about as often too wide as too narrow.", "r²SCAN+U can choose the wrong magnetic order, or give one to a crystal that really has none."], "values": {"formation_energy_eV_per_atom": -2.579, "energy_above_hull_meV_per_atom": 13, "band_gap_eV": 2.72, "gap_is_direct": false, "least_direct_gap_eV": 2.76, "density_g_per_cm3": 7.61, "volume_Å3_per_atom": 10.94, "magnetic_order": "antiferromagnetic", "kind_of_order_is_decided_in_this_method": true, "net_moment_μB_per_formula_unit": 0.0, "formation_energy_with_spin_orbit_eV_per_atom": -2.576, "band_gap_with_spin_orbit_eV": 2.72, "dimensions_of_bonding": 3, "is_polar": true, "nearest_neighbours_Å": {"Ta–O": 1.9, "Fe–O": 1.99}, "neighbours": {"Fe": "6 O (2 at 1.99, 2 at 2.02 and 2 at 2.09 Å) [FeO₆ octahedron, angles 78 to 103°]", "Ta": "6 O (2 at 1.90, 2 at 1.96 and 2 at 2.13 Å) [TaO₆ octahedron, uneven bonds, angles 79 to 104°]", "O1": "1 Ta at 1.96 Å and 2 Fe at 1.99 and 2.09 Å", "O2": "2 Ta at 1.90 and 2.13 Å and 1 Fe at 2.02 Å"}, "shortest_distances_of_other_pairs_Å": {"Fe–Ta": 3.17, "Fe–Fe": 3.65, "Ta–Ta": 3.65}, "lowest_mixture_of_other_formulas": [{"formula": "Ta2O5", "space_group": "C2/c", "share_of_atoms": 0.583, "formation_energy_eV_per_atom": -3.196, "structure_is_by_analogy": true}, {"formula": "Fe2O3", "space_group": "R-3c", "share_of_atoms": 0.417, "formation_energy_eV_per_atom": -1.703, "structure_is_from": "the Materials Project"}], "energy_above_that_mixture_meV_per_atom": -5}, "structure": {"cell": {"a": 5.005, "b": 4.666, "c": 5.624}, "sites": [["Fe", "2a", 0, 0, 0], ["Ta", "2b", 0.5, 0, 0.3474], ["O", "4c", 0.1775, 0.2245, 0.2809], ["O", "4c", 0.3361, 0.7297, 0.5546]], "relaxed_in": "r²SCAN+U (U = 2.5 eV on Fe)", "before_relaxation": {"source": "a calculated one from the Alexandria database", "space_group": "Pnc2", "cell": {"a": 5.068, "b": 4.707, "c": 5.685}, "sites": [["Fe", "2a", 0, 0, 0], ["Ta", "2b", 0.5, 0, 0.3436], ["O", "4c", 0.1791, 0.2235, 0.2784], ["O", "4c", 0.3357, 0.7292, 0.5503]]}}, "notes_on_the_results": {"notes": ["Through its 6 O, Fe shares edges with 2 Ta, and corners with 4 Fe (Fe–O–Fe 127°) and 4 Ta. Through its 6 O, Ta shares edges with 2 Fe, and corners with 4 Fe and 4 Ta (Ta–O–Ta 130°).", "The crystal lies 13 meV per atom above another structure of this formula, one from the Materials Project in space group P2/c. That structure has a formation energy of −2.592 eV per atom and 10.9 Å³ per atom, and is listed with 12 atoms in its primitive cell. On its own mesh of k-points, that structure's gap is 2.8 eV in r²SCAN+U (a full calculation may find another magnetic order, and a gap that differs by about 1 eV).", "Occupations of the d shells' natural orbitals, out of 1 for each spin, with U = 2.5 eV on Fe: Fe, majority 1.00 × 3, 0.99 × 2 and minority 0.25, 0.24, 0.10, 0.09, 0.07.", "The band gap is indirect, from a point near k = (0.2, 0.24, 0) to a point near k = (0.19, 0.07, 0.5). The least direct gap lies at a point near k = (0.2, 0.25, 0). Here k is in the reciprocal axes of the conventional cell."]}, "run_times": {"relaxation_and_ground_state": ["The learned potential PET-OMat, first guess at the structure, which DFT may not use (12 atoms): 12 s on 4 vCPUs (AMD EPYC).", "r²SCAN+U single point, 16 runs: from 8 s (12 atoms, 72 k-points, light settings) to 31 s (12 atoms, 300 k-points, spin-polarised) on 4 vCPUs (AMD EPYC), summing to 4.7 min.", "r²SCAN+U single point, 3 runs (spin-polarised): from 8 s (24 atoms, 45 k-points, light settings) to 14 s (12 atoms, 300 k-points) on 16 vCPUs (AMD EPYC), summing to 33 s.", "r²SCAN+U relaxation, 2 runs (12 atoms, 72 k-points, spin-polarised): 11 s (6 steps) and 11 s (5 steps) on 16 vCPUs (AMD EPYC).", "r²SCAN+U single point with band energies, 3 runs (12 atoms, 300 k-points, spin-polarised): from 15 s (bands at 40 k-points) to 26 s (bands at 169 k-points) on 16 vCPUs (AMD EPYC), summing to 58 s.", "r²SCAN+U single point with band energies (12 atoms, 48 k-points, bands at 19 k-points, spin-polarised): 21 s on 4 vCPUs (AMD EPYC).", "r²SCAN+U+SOC single point with band energies (12 atoms, 48 k-points, bands at 19 k-points): 10 s on 16 vCPUs (AMD EPYC).", "Together these used 54 vCPU-minutes."]}}